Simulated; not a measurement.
{"formula": "Na2CePmS4", "space_group": "P2/m", "property": "refractive index and optical absorption", "method": {"name": "r²SCAN by independent particles, moved to HSE06's gap, without excitons, local fields, phonons or spin–orbit coupling", "program": "our DFT code", "known_error": "We have no test on magnets or with 4f electrons held in the core, and in our tests on 54 other crystals with direct gaps over 1.2 eV, it missed the refractive index measured below the gap by 3% on average."}, "notes": ["Spin–orbit coupling, which is left out, splits a partly filled f shell, and may change the gap and this spectrum markedly.", "The onsets share the error of HSE06's gap. We have no test on such magnets, and in our tests on 44 magnetic insulators of 3d metals HSE06 missed the measured gap by 0.7 eV on average.", "Coordinates of k are in the reciprocal axes of the conventional cell.", "The remaining notes are on the crystal's structure and ground state.", "Pm is calculated as trivalent, with its 4f electrons held in the core, so their moment and levels are left out. Its PAW file is pslibrary's, regenerated with an added f projector that was set by agreement with VASP.", "r²SCAN leaves the 4f electron of trivalent Ce at the Fermi level, which can make an insulator a metal. A partly filled 4f shell has several states in r²SCAN, and a calculation can end in one that is up to 0.1 eV per atom above the lowest.", "Beside the open 4f shell of trivalent Ce, Eu or Yb, the gap in r²SCAN usually opens at the 4f levels, and was 4 to 8 times too narrow in our tests on five oxides.", "r²SCAN can choose the wrong magnetic order, or give one to a crystal that really has none."], "caution": "Some of these results are doubtful; see the notes after them.", "structure": {"cell": {"a": 7.044, "b": 4.129, "c": 7.154, "beta": 109.76}, "sites": [["Na", "1a", 0, 0, 0], ["Na", "1f", 0, 0.5, 0.5], ["Ce", "1e", 0.5, 0.5, 0], ["Pm", "1g", 0.5, 0, 0.5], ["S", "2m", 0.265, 0, 0.7522], ["S", "2n", 0.2659, 0.5, 0.2579]], "relaxed_in": "r²SCAN", "starting_structure": "a calculated one from the Alexandria database"}, "values": {"refractive_index_at_long_wavelengths": 2.07, "electronic_permittivity": 4.28, "refractive_index_at_589_nm": 2.13, "refractive_index_at_589_nm_by_polarisation": {"perpendicular to the bc plane": 2.05, "along b": 2.17, "along c": 2.17}, "birefringence_at_long_wavelengths": 0.109, "birefringence_at_589_nm": 0.127, "abbe_number": 21, "onset_of_direct_absorption_at_1_per_μm_eV": 2.92, "onset_above_band_gap_eV": 0.12, "onset_of_direct_absorption_at_10_per_μm_eV": 5.36, "direct_absorption_at_589_nm_per_μm": 0, "efficiency_of_an_ideal_solar_cell_0.5_μm_thick_by_direct_absorption_percent": 4.7}, "ground_state": {"method": "r²SCAN", "program": "our DFT code", "energy_above_hull_meV_per_atom": 0, "magnetic_order_without_the_4f_moments_of_Pm": "ferromagnetic", "kind_of_order_is_decided_in_this_method": false}, "notes_on_the_results": {"notes": ["Every transition is moved up by 2.09 eV, which makes the least direct gap 2.80 eV, as in HSE06. That is also its band gap, to within 0.02 eV.", "The transition across r²SCAN's least direct gap, at the zone-boundary point k = (0.5, 0.5, −0.5), is weak: its Kane energy 2|p|²/m is 0.03 eV, as a mean over polarisations. The first transition at that point whose mean Kane energy is 1 eV or more lies 2.53 eV higher.", "Some polarisation reaches 1 per μm at 2.86 eV, but from 4.43 to 5.08 eV none does, and only at 5.21 eV do they all. The first polarisation lies along b and the last at 32° from c, 90° apart. In between, the strongest absorption falls back to 0.48 per μm, at 3.78 eV.", "Up to 10 eV, the mean ε₂, smoothed by 0.1 eV, has peaks of 0.29 at 3.1 eV, 6.4 at 6.2 eV and 9.2 at 8.7 eV.", "Sunlight (AM1.5G) offers 3.2 mA/cm² above the band gap of 2.79 eV, of which a film 500 nm thick on a mirror, with no reflection at its front, absorbs 2.1. With only the radiative loss of a perfect absorber with that gap, a film's efficiency would be 4.7%. That is as uncertain as the absorption near the edge.", "The shift exceeds the gap that it corrects, so the strength of the absorption near the edge is uncertain. Where that absorption is strong, the index is uncertain too, even at long wavelengths. In a magnet one shift for all transitions is crude, and those within an ion's own shell, which colour many such crystals, are missing. The 4f electrons of Pm are held in the core, so every transition from or to them is missing, and the real crystal can absorb light below these onsets. r²SCAN misplaces the f levels of Ce, so the transitions from or to them are unreliable.", "A weaker band lies below the main absorption, and the onset at 1 per μm may be either's.", "The remaining notes are on the crystal's structure and ground state.", "The magnetic order is undecided, since the lowest states are too close to rank with confidence.", "The gap depends on the order: in r²SCAN and on the same k-points, another state, with opposed spins and no net moment, has a gap that is 0.08 eV wider."]}, "run_times": {"this_property": ["Our DFT code, HSE06 single point with band energies (8 atoms, 45 k-points, bands at 8 k-points, spin-polarised): 5.0 min on 16 vCPUs (Intel Xeon).", "Our DFT code, r²SCAN single point with independent-particle optics, 2 runs (8 atoms, 240 k-points, spin-polarised): 20 s (1 k-point for the optics, 30 empty bands) and 2.7 min (54 empty bands, k·p interpolation between the k-points) on 16 vCPUs.", "Together these used 2.2 vCPU-hours."]}}